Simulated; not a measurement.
{"formula": "Y3Ir2PdIn2Sn", "space_group": "Amm2", "property": "surface energy and work function", "of": {"face": "(0 1 1)", "terminations": ["YPdIn, with Sn at 1.69 Å beneath it as cut", "In, with Ir at 0.51 Å beneath it as cut"]}, "method": {"name": "r²SCAN on a slab", "program": "dft", "known_error": "In our r²SCAN tests, work functions were 0.2 eV too low on average and up to 0.7 (37 faces of 16 crystals), and five elements' mean surface energies within 21% of measurement; compounds' are untested."}, "notes": ["The surface stress is rough: in our test on one face of a metal, it went from 0.8 to 1.9 N/m with the mesh and the thickness.", "The cut breaks 13.7 Y–In (3.34 Å), 6.8 Pd–In (2.77 Å), 6.8 Y–Ir (3.02 Å), 3.4 In–In (3.41 Å), 3.4 In–Sn (3.40 Å), 3.4 Ir–In (2.85 Å) and 3.4 Y–Pd (3.14 Å) bonds per nm², for the two new faces together.", "The slab's two sides differ, so its energy and stress are their means, and any pair of numbers is in the order of the terminations.", "The slab is bare and stoichiometric. A learned potential (PET-OMat) chose its cut and starting positions, from which r²SCAN relaxed it, with its middle held. A reconstruction may have been missed, and no other thickness was tried.", "The values leave out spin–orbit coupling."], "values": {"mean_surface_energy_J_per_m2": 1.28, "work_function_eV": [3.66, 4.16], "mean_tensile_surface_stress_averaged_over_directions_N_per_m": 1.0, "outer_atoms_move_out_from_slab_middle_A": [{"In": 0.12, "Y": -0.24, "Pd": -0.1}, {"In": 0.11}]}, "structure": {"cell": {"a": 3.872, "b": 13.085, "c": 7.558}, "sites": [["Y", "2a", 0, 0, 0], ["Y", "4d", 0, 0.206, 0.3831], ["Ir", "4e", 0.5, 0.1646, 0.0916], ["Pd", "2a", 0, 0, 0.585], ["In", "4e", 0.5, 0.1303, 0.719], ["Sn", "2b", 0.5, 0, 0.3298]], "relaxed_in": "r²SCAN", "starting_structure": "a calculated one from the Open Quantum Materials Database", "slab": {"atoms": 18, "thickness_A": 13.1, "surface_cell": {"a": 3.87, "b": 7.56, "gamma": 90.0}}}, "ground_state": {"method": "r²SCAN", "program": "dft", "energy_above_hull_meV_per_atom": 8, "magnetic_order": "none"}, "notes_on_the_results": {"notes": ["Another cut of this face gives 1.31 J/m², as the mean of its two sides."]}, "run_times": {"this_property": ["The learned potential PET-OMat, first guess at the structure, which DFT may not use (9 atoms): 10 s on 4 vCPUs (AMD EPYC).", "The learned potential PET-OMat, screening and relaxations of candidate slabs, 3 runs (at most 112 atoms): from 52 s (1 face) to 2.6 min (12 faces) on 16 vCPUs, summing to 4.5 min.", "r²SCAN relaxation in a fixed cell, 7 runs (cell with vacuum, 5 steps): from 20 s (18 atoms, 50 k-points) to 4.7 min (72 atoms, 15 k-points) on 16 vCPUs, summing to 11 min.", "r²SCAN single point, 12 runs: from 21 s (9 atoms, 1,120 k-points) to 5.5 min (72 atoms, 28 k-points, cell with vacuum) on 16 vCPUs, summing to 16 min.", "Together these used 8.3 vCPU-hours.", "These runs were for 7 cuts of its faces together."]}}